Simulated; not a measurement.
{"formula": "La7MnBr12", "space_group": "P-1", "property": "relaxed structure and formation energy", "method": {"name": "r²SCAN+rVV10", "program": "dft"}, "notes": ["A learned potential took the relaxation's first steps, and DFT finished it. No distortion of lower symmetry was looked for, except any that an order of spins or orbitals brings, so the crystal may be unstable against one.", "The hull is built from a list of measured and predicted phases of these elements, in the same method. Most of those were relaxed by a learned potential and then loosely by DFT, which in a few left the potential's cell as it was.", "In our tests the cohesive energies of 22 transition metals missed by 0.4 eV per atom on average, and a compound carries its elements' errors in proportion.", "The states at the Fermi level are averaged over about 0.1 eV.", "A label such as La1 counts that element's sites, in the structure's order.", "Without a U, r²SCAN+rVV10 can turn an insulating oxide or halide with moments into a metal.", "r²SCAN+rVV10 can give a metal moments that are too large, or that the real one lacks, and can choose the wrong order."], "caution": "Some of these results are doubtful; see the notes after them.", "values": {"formation_energy_eV_per_atom": -1.821, "energy_above_hull_meV_per_atom": 59, "cohesive_energy_eV_per_atom": 4.36, "band_gap_eV": 0.0, "states_at_fermi_level_per_eV_per_atom": 0.2, "unenhanced_sommerfeld_coefficient_mJ_per_K2_per_mol_of_atoms": 0.47, "density_g_per_cm3": 4.64, "volume_Å3_per_atom": 35.54, "magnetic_order": "ferrimagnetic", "kind_of_order_is_decided_in_this_method": false, "net_moment_μB_per_formula_unit": 0.71, "dimensions_of_bonding": 3, "is_polar": false, "nearest_neighbours_Å": {"La–Mn": 2.78, "La–Br": 2.99}, "neighbours": {"La1, La2 and La5": "1 Mn at 2.84 to 2.88 Å, 5 Br at 3.03 to 3.14 Å and 5 La at 3.98 to 4.08 Å", "La3, La6 and La7": "1 Mn at 2.78 to 2.91 Å and 5 Br at 3.02 to 3.12 Å", "La4": "6 Br (3 at 2.99, 2 at 3.03 and 1 at 3.04 Å) [LaBr₆ octahedron, angles 86 to 100°]", "Mn1 and Mn2": "6 La at 2.78 to 2.91 Å [octahedron]", "Br1, Br2, Br3, Br4, Br5, Br6, Br7, Br8, Br9, Br10, Br11 and Br12": "3 La at 2.99 to 3.14 Å"}, "lowest_mixture_of_other_formulas": [{"formula": "La2Br5", "space_group": "P2_1/m", "share_of_atoms": 0.583, "formation_energy_eV_per_atom": -2.213, "structure_is_from": "the Materials Project"}, {"formula": "LaBr", "space_group": "P6_3/mmc", "share_of_atoms": 0.367, "formation_energy_eV_per_atom": -1.605, "structure_is_by_analogy": true}, {"formula": "Mn", "share_of_atoms": 0.05}], "energy_above_that_mixture_meV_per_atom": 59}, "structure": {"cell": {"a": 9.461, "b": 9.558, "c": 16.556, "alpha": 93.18, "beta": 93.55, "gamma": 107.4}, "sites": [["La", "2i", 0.0996, 0.3115, 0.9807], ["La", "2i", 0.128, 0.0471, 0.1625], ["La", "2i", 0.2359, 0.5231, 0.5557], ["La", "2i", 0.239, 0.2374, 0.7606], ["La", "2i", 0.2691, 0.9775, 0.9425], ["La", "2i", 0.3643, 0.451, 0.3344], ["La", "2i", 0.4001, 0.1867, 0.5156], ["Mn", "1a", 0, 0, 0], ["Mn", "1h", 0.5, 0.5, 0.5], ["Br", "2i", 0.0468, 0.7146, 0.1971], ["Br", "2i", 0.0671, 0.4589, 0.3876], ["Br", "2i", 0.1063, 0.1909, 0.5858], ["Br", "2i", 0.1514, 0.9096, 0.7591], ["Br", "2i", 0.1873, 0.6484, 0.9613], ["Br", "2i", 0.2328, 0.3819, 0.1553], ["Br", "2i", 0.2698, 0.1172, 0.3411], ["Br", "2i", 0.3083, 0.8499, 0.5346], ["Br", "2i", 0.3459, 0.5641, 0.7385], ["Br", "2i", 0.4088, 0.3153, 0.9233], ["Br", "2i", 0.4292, 0.04, 0.113], ["Br", "2i", 0.474, 0.7827, 0.3037]], "relaxed_in": "r²SCAN+rVV10", "before_relaxation": {"source": "a calculated one from the Alexandria database", "space_group": "R-3", "cell": {"a": 15.509, "c": 11.02}, "sites": [["La", "3a", 0, 0, 0], ["La", "18f", 0.039, 0.1629, 0.3574], ["Mn", "3b", 0, 0, 0.5], ["Br", "18f", 0.0235, 0.5847, 0.1557], ["Br", "18f", 0.0422, 0.1687, 0.8345]]}}, "notes_on_the_results": {"notes": ["The crystal's relaxation began in space group R-3 with 20 atoms in the primitive cell, and didn't keep that symmetry.", "Through its 5 to 6 Br, each La shares edges with 2 to 6 La, and corners with 0 to 6 La (La–Br–La 79 to 179°). That count leaves out Mn.", "The formation energy is relative to double hcp La, antiferromagnetic δ-Mn (lower in r²SCAN+rVV10 than its usual form) and solid Br₂.", "Another structure of this formula, one built by analogy with a form of Tb₇MnBr₁₂, in space group R-3, lies 1 meV per atom above the crystal, which counts as a tie, and its volume is about 2% smaller.", "The magnetic order is undecided, since the orders that were compared may have ended in different structures or states.", "Against the structure on which the magnetic orders were first compared, the lowest one's relaxation shifts atoms by up to 0.23 Å."], "on_the_method": {"known_error": "On compounds with a large volume per atom in our tests, it missed measured formation enthalpies by 0.06 eV per atom and volumes by 1.7% on average. Its competing phases and elements may have used any of our builds. Put on one zero, their energies agreed within 0.13 meV per atom in nine of ten, but about one magnetic run in fifty ended in another state."}}, "run_times": {"relaxation_and_ground_state": ["The learned potential PET-OMat, first guess at the structure, which DFT may not use (20 atoms): 13 s on 4 vCPUs (AMD EPYC).", "r²SCAN+rVV10 single point, 22 runs: from 11 s (20 atoms, 54 k-points, spin-polarised, light settings) to 8.5 min (80 atoms, 16 k-points, spin-polarised, light settings) on 16 vCPUs, summing to 38 min.", "r²SCAN+rVV10 relaxation, 10 runs (spin-polarised): from 33 s (20 atoms, 3×3×3 k-mesh, 8 steps) to 36 min (80 atoms, 16 k-points, 13 steps) on 16 vCPUs, summing to 86 min.", "r²SCAN+rVV10 relaxation (80 atoms, 64 k-points, spin-polarised, 2 steps): 13 min on 32 vCPUs (Intel Xeon).", "r²SCAN+rVV10 single point with band energies, 2 runs (40 atoms, 80 k-points, spin-polarised): 12 min (bands at 110 k-points) and 20 min (bands at 67 k-points) on 16 vCPUs (Intel Xeon).", "Together these used 48 vCPU-hours."]}}